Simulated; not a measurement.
{"material": "amorphous SiO₂/largely crystalline HfO₂ with an oxide layer of 50% Sc and 50% W", "family": "dipole layers between amorphous silica and largely crystalline hafnia", "design": {"dopant": "W", "codopant": "Sc", "share": 50}, "added_cations_1e14_per_cm2": {"Sc": 3.63, "W": 3.63}, "method": "Learned potentials made this structure. NEP89 quenched the two films, and PET-MAD relaxed them, and then, with every mass set to 25 u, melted the middle of the stack at 5000 K, held it at 3200 K for 4.5 ps, cooled it to 1400 K in 9 ps and then to 100 K, and relaxed it. r²SCAN at 500 eV (PAW, Γ point, dipole correction) then relaxed it for up to 12 steps, towards 0.12 eV/Å. Atoms tagged 0 stayed where the potentials put them, and those tagged 2 moved as one body. The undoped stacks' and crystalline oxides' values were calculated beforehand in the DFT code, with the same PAW files. A threshold shift is the vacuum step of a blank, which is the same stack with a layer of HfO₂, less this stack's.", "check_against_measurements": "This method missed its check: for six elements, differences between mean shifts were 0.32 V off, where 0.25 was allowed and predicting no change gives 0.44. That supports a large change's direction, and not its size. The other quantities are unchecked. Measured with Sc alone, in other stacks: −0.05 V for a whole film of its oxide, with fixed charge taken out (Adachi et al., ECS Transactions 11(4), 157, 2007). No measured shift was compared for W.", "limits": "There is no silicon channel, gate metal or fixed charge, and the layer was put at the interface by hand. The potentials have no explicit long-range electrostatics. PET-MAD's energies favour large dipoles more than r²SCAN's do, so it probably exaggerates differences between layers. The slab's free faces can set its gap. The melt's height is fixed by an assumed volume for each oxide, which the added thickness mostly repeats.", "note": "This is one small glass. Its step scatters from glass to glass by 0.6 to 1.2 V, depending on the layer, so only the mean of many is a prediction. A state's shares are as the DFT code divides it among the atoms, and another division would give other shares.", "zero_of_the_shifts": "The blank only adds HfO₂ to HfO₂, which should shift nothing, yet its vacuum step lies 0.26 ± 0.05 V from that of the stack with no layer, for an unknown cause. So the zero of these shifts is unsure by about that much, and those from the blank were mostly more negative than the measured ones. This layer's mean shift is negative from the blank and positive from the stack with no layer, so the calculation doesn't show which way it moves a threshold.", "threshold_shift_of_all_cells_V": {"mean": -0.121, "standard_error": 0.074, "cells": 128, "mean_from_the_stack_with_no_layer": 0.144}, "r2SCAN": {"vacuum_step_hafnia_less_silica_eV": -2.424, "slab_gap_eV": 3.6, "highest_filled_state_shares": {"Si": 0.03, "O": 0.94, "Hf": 0.0, "Sc": 0.02, "W": 0.0}, "lowest_empty_state_shares": {"Si": 0.0, "O": 0.39, "Hf": 0.61, "Sc": 0.0, "W": 0.0}, "threshold_shift_V": 1.006, "largest_force_left_eV_per_angstrom": 0.091, "dopants": {"Sc": {"effective_coordination_number": 5.05, "oxygen_bond_angstrom": 2.078, "share_of_its_oxygens_on_Si": 0.56, "share_of_its_oxygens_on_Hf": 0.17}, "W": {"effective_coordination_number": 3.85, "oxygen_bond_angstrom": 1.777, "share_of_its_oxygens_on_Si": 0.19, "share_of_its_oxygens_on_Hf": 0.25}}, "Si_O_Si_bridges": 41, "oxygens_on_one_Si": 14, "O_O_bonds": 0}, "structure_from_the_learned_potentials": {"cell_angstrom": [10.5, 10.5, 30.0], "elements": "Si O O Si Si Si Si O O Si Si O Si O O O O O O Si O O Si O O O O Si O Si O Si O O O O O O Si O O O Si O Si O Si Si O Si O Si Si O O Si O O O O O O O Si O Si O O O O O O O O O Hf Hf Hf O O O Hf O Hf O Hf O Hf Hf Hf O O O Hf O O Hf Hf O O Hf Hf O O O Hf O O Hf O O Hf O O O O O Hf Hf O O Hf O O Hf O O Hf Hf O O O O O O O O O O O Hf O O O Sc O O O Sc O O O O O Sc O O W O W O O W O O W O O O Sc", "tags": "00011000001101010111011001100101111101110100111110001101111001001010101012121222221222212211211211212121112211121121212211221222211121121121112211111111111111111111111111", "positions_angstrom": [[0.76, 0.581, 6.028], [4.452, 4.374, 8.194], [8.65, 3.185, 6.918], [3.708, 3.451, 12.223], [9.81, 5.286, 10.416], [4.683, 7.5, 6.728], [5.706, 1.906, 6.121], [0.191, 9.733, 6.735], [2.17, 0.05, 5.376], [8.631, 1.666, 6.328], [7.118, 6.566, 10.852], [4.654, 8.012, 10.474], [9.533, 9.768, 7.878], [0.377, 4.941, 14.016], [4.379, 6.017, 6.115], [8.486, 5.746, 11.208], [1.183, 1.844, 6.954], [1.25, 0.821, 10.782], [6.424, 2.32, 15.035], [6.534, 3.376, 13.781], [5.341, 3.475, 5.856], [5.802, 10.117, 9.373], [6.347, 9.398, 13.502], [3.704, 10.429, 7.631], [3.813, 7.754, 8.084], [3.002, 9.967, 12.075], [0.015, 6.701, 9.991], [9.352, 4.511, 7.521], [2.787, 3.875, 6.218], [1.185, 5.178, 12.62], [4.206, 8.718, 5.738], [5.381, 6.875, 17.045], [10.174, 9.944, 9.311], [6.688, 7.889, 13.764], [5.105, 3.448, 19.271], [4.976, 9.79, 14.474], [7.197, 1.58, 5.578], [5.992, 6.004, 11.818], [3.302, 4.312, 9.326], [7.242, 8.236, 10.878], [8.646, 0.603, 7.571], [3.938, 3.677, 10.646], [1.56, 3.396, 7.165], [2.054, 3.38, 8.71], [3.434, 7.419, 9.6], [0.313, 4.49, 11.434], [0.879, 7.654, 10.985], [2.788, 0.85, 11.205], [2.121, 8.208, 10.104], [7.62, 7.162, 7.876], [9.89, 1.242, 5.335], [4.726, 0.668, 8.661], [5.873, 9.076, 10.625], [3.082, 1.967, 12.332], [8.622, 8.436, 7.874], [10.422, 10.376, 10.834], [6.983, 6.484, 9.213], [3.782, 1.063, 9.935], [4.661, 3.828, 16.538], [9.582, 4.357, 9.117], [0.354, 4.46, 6.886], [0.172, 8.959, 11.604], [4.675, 0.869, 5.401], [4.265, 4.461, 6.57], [9.241, 0.645, 11.555], [3.661, 10.243, 6.006], [2.978, 5.857, 9.726], [8.454, 5.859, 7.292], [1.288, 6.756, 12.282], [5.608, 1.663, 7.738], [5.07, 3.555, 13.055], [6.298, 7.531, 6.99], [2.357, 5.03, 20.336], [6.537, 1.679, 24.662], [4.694, 6.834, 18.7], [5.099, 1.678, 23.137], [6.13, 1.611, 19.384], [10.354, 5.173, 23.132], [6.211, 10.426, 22.85], [8.982, 5.172, 24.601], [3.685, 6.933, 22.657], [10.349, 1.677, 23.134], [4.763, 0.031, 19.056], [5.096, 8.679, 23.142], [3.683, 10.431, 22.654], [7.684, 10.426, 24.235], [8.943, 3.417, 22.649], [3.38, 6.927, 20.425], [7.687, 6.925, 24.235], [7.688, 3.422, 24.233], [0.419, 1.456, 17.099], [2.206, 8.641, 20.761], [3.726, 8.683, 24.614], [0.794, 5.364, 19.047], [7.248, 10.142, 19.535], [8.937, 6.927, 22.65], [3.35, 10.416, 20.526], [8.847, 0.113, 20.595], [1.285, 8.678, 24.662], [10.17, 5.231, 20.938], [2.434, 6.927, 24.239], [8.851, 3.502, 20.436], [6.22, 3.426, 22.841], [10.153, 1.704, 20.962], [10.122, 0.378, 14.664], [3.543, 3.364, 20.519], [0.971, 3.425, 22.842], [6.543, 5.174, 24.662], [0.899, 1.629, 19.152], [4.761, 8.589, 20.885], [4.803, 5.309, 20.994], [2.436, 3.425, 24.236], [2.216, 2.995, 15.447], [10.025, 0.012, 19.025], [0.963, 6.927, 22.849], [2.034, 10.364, 18.948], [0.961, 10.428, 22.848], [8.828, 6.832, 20.605], [2.432, 10.428, 24.238], [8.978, 8.677, 24.605], [3.775, 7.483, 13.284], [5.884, 8.778, 19.139], [3.727, 1.678, 24.611], [3.692, 3.424, 22.653], [6.248, 5.226, 19.454], [6.212, 6.928, 22.851], [1.29, 5.175, 24.662], [10.348, 8.678, 23.134], [5.103, 5.175, 23.138], [7.65, 5.125, 20.923], [6.469, 5.686, 17.419], [9.848, 8.702, 20.911], [8.934, 10.428, 22.648], [7.119, 7.266, 19.721], [4.806, 1.628, 21.048], [6.538, 8.676, 24.665], [2.302, 1.733, 20.696], [2.581, 2.824, 18.41], [1.285, 1.681, 24.663], [7.658, 1.837, 20.68], [0.798, 8.71, 19.12], [10.421, 3.466, 19.092], [3.731, 5.176, 24.607], [8.977, 1.672, 24.608], [6.228, 0.58, 15.952], [9.219, 6.495, 15.754], [8.299, 0.027, 16.672], [0.324, 9.027, 17.043], [5.568, 6.281, 13.8], [2.113, 9.211, 14.762], [4.13, 1.078, 16.343], [5.741, 9.863, 12.052], [2.656, 4.546, 12.78], [9.986, 6.931, 18.973], [6.838, 3.734, 16.628], [6.524, 1.797, 17.479], [4.663, 6.63, 15.676], [10.044, 0.037, 16.414], [7.354, 10.483, 14.1], [10.078, 5.037, 15.685], [6.726, 4.768, 14.598], [0.787, 5.114, 17.025], [3.41, 9.139, 13.668], [7.615, 3.79, 18.809], [7.742, 2.845, 12.885], [3.362, 2.652, 16.678], [2.014, 7.054, 18.859], [5.939, 8.422, 17.182], [8.902, 3.746, 16.037], [8.732, 1.204, 13.298]]}, "structure_after_r2SCAN": {"cell_angstrom": [10.5, 10.5, 30.0], "elements": "Si O O Si Si Si Si O O Si Si O Si O O O O O O Si O O Si O O O O Si O Si O Si O O O O O O Si O O O Si O Si O Si Si O Si O Si Si O O Si O O O O O O O Si O Si O O O O O O O O O Hf Hf Hf O O O Hf O Hf O Hf O Hf Hf Hf O O O Hf O O Hf Hf O O Hf Hf O O O Hf O O Hf O O Hf O O O O O Hf Hf O O Hf O O Hf O O Hf Hf O O O O O O O O O O O Hf O O O Sc O O O Sc O O O O O Sc O O W O W O O W O O W O O O Sc", "tags": "00011000001101010111011001100101111101110100111110001101111001001010101012121222221222212211211211212121112211121121212211221222211121121121112211111111111111111111111111", "positions_angstrom": [[0.76, 0.581, 6.028], [4.452, 4.374, 8.194], [8.65, 3.185, 6.918], [3.732, 3.534, 12.21], [9.835, 5.325, 10.39], [4.683, 7.5, 6.728], [5.706, 1.906, 6.121], [0.191, 9.733, 6.735], [2.17, 0.05, 5.376], [8.631, 1.666, 6.328], [7.17, 6.645, 10.859], [4.666, 8.044, 10.486], [9.533, 9.768, 7.878], [0.406, 5.103, 14.0], [4.379, 6.017, 6.115], [8.529, 5.811, 11.201], [1.183, 1.844, 6.954], [1.25, 0.886, 10.769], [6.566, 2.693, 15.046], [6.579, 3.666, 13.725], [5.341, 3.475, 5.856], [5.802, 10.124, 9.347], [6.352, 9.699, 13.498], [3.704, 10.429, 7.631], [3.813, 7.754, 8.084], [3.012, 10.063, 12.083], [0.036, 6.743, 9.956], [9.352, 4.511, 7.521], [2.787, 3.875, 6.218], [1.22, 5.27, 12.589], [4.206, 8.718, 5.738], [5.432, 7.504, 17.026], [10.172, 9.976, 9.308], [6.754, 8.21, 13.794], [5.067, 4.132, 19.221], [4.957, 10.078, 14.432], [7.197, 1.58, 5.578], [6.07, 6.147, 11.899], [3.297, 4.336, 9.317], [7.269, 8.31, 10.863], [8.646, 0.603, 7.571], [3.966, 3.729, 10.635], [1.56, 3.396, 7.165], [2.054, 3.38, 8.71], [3.445, 7.447, 9.604], [0.349, 4.549, 11.42], [0.884, 7.723, 10.945], [2.787, 0.931, 11.193], [2.138, 8.264, 10.08], [7.62, 7.162, 7.876], [9.89, 1.242, 5.335], [4.726, 0.668, 8.661], [5.882, 9.121, 10.622], [3.07, 2.061, 12.316], [8.622, 8.436, 7.874], [10.422, 10.44, 10.819], [6.993, 6.513, 9.232], [3.792, 1.102, 9.93], [4.701, 4.342, 16.436], [9.582, 4.357, 9.117], [0.354, 4.46, 6.886], [0.176, 9.021, 11.582], [4.675, 0.869, 5.401], [4.265, 4.461, 6.57], [9.248, 0.732, 11.542], [3.661, 10.243, 6.006], [2.976, 5.884, 9.725], [8.454, 5.859, 7.292], [1.318, 6.838, 12.24], [5.608, 1.663, 7.738], [5.098, 3.608, 13.038], [6.298, 7.531, 6.99], [2.381, 5.697, 20.278], [6.539, 2.38, 24.639], [4.725, 7.499, 18.664], [5.101, 2.378, 23.113], [6.186, 2.342, 19.376], [10.357, 5.874, 23.109], [6.214, 11.127, 22.826], [8.984, 5.873, 24.577], [3.688, 7.634, 22.634], [10.351, 2.378, 23.11], [4.787, 0.718, 19.046], [5.099, 9.38, 23.119], [3.686, 11.132, 22.631], [7.687, 11.127, 24.211], [8.946, 4.118, 22.626], [3.409, 7.605, 20.392], [7.689, 7.626, 24.212], [7.69, 4.123, 24.209], [0.378, 2.108, 17.07], [2.236, 9.327, 20.741], [3.728, 9.384, 24.591], [0.811, 6.053, 18.998], [7.26, 10.817, 19.555], [8.94, 7.628, 22.627], [3.377, 11.111, 20.492], [8.87, 0.786, 20.572], [1.287, 9.379, 24.638], [10.193, 5.928, 20.922], [2.437, 7.628, 24.216], [8.874, 4.162, 20.425], [6.222, 4.127, 22.818], [10.178, 2.382, 20.938], [10.151, 0.891, 14.656], [3.537, 4.032, 20.492], [0.973, 4.126, 22.818], [6.545, 5.874, 24.639], [0.905, 2.308, 19.104], [4.784, 9.267, 20.858], [4.827, 6.006, 20.969], [2.438, 4.126, 24.212], [2.259, 3.459, 15.405], [10.034, 0.681, 18.994], [0.966, 7.628, 22.825], [2.047, 11.049, 18.937], [0.964, 11.129, 22.825], [8.844, 7.522, 20.573], [2.434, 11.129, 24.215], [8.98, 9.378, 24.582], [3.796, 7.619, 13.234], [5.906, 9.468, 19.114], [3.73, 2.379, 24.588], [3.695, 4.125, 22.63], [6.257, 5.873, 19.421], [6.214, 7.629, 22.828], [1.293, 5.876, 24.638], [10.351, 9.379, 23.111], [5.106, 5.876, 23.115], [7.687, 5.803, 20.852], [6.498, 6.287, 17.4], [9.879, 9.384, 20.899], [8.936, 11.129, 22.624], [7.129, 7.952, 19.707], [4.826, 2.327, 21.027], [6.54, 9.377, 24.642], [2.306, 2.42, 20.676], [2.609, 3.401, 18.343], [1.287, 2.382, 24.64], [7.691, 2.499, 20.716], [0.828, 9.389, 19.12], [10.429, 4.154, 19.08], [3.733, 5.877, 24.584], [8.98, 2.373, 24.584], [6.243, 0.988, 15.961], [9.333, 6.993, 15.506], [8.308, 0.562, 16.668], [0.393, 9.672, 17.053], [5.614, 6.63, 13.807], [2.102, 9.335, 14.726], [4.16, 1.563, 16.287], [5.757, 9.995, 12.004], [2.686, 4.638, 12.761], [10.0, 7.604, 18.943], [6.831, 4.209, 16.56], [6.514, 2.316, 17.46], [4.699, 7.216, 15.677], [10.054, 0.639, 16.416], [7.318, 10.841, 14.062], [10.143, 5.511, 15.635], [6.702, 5.076, 14.542], [0.831, 5.726, 16.994], [3.432, 9.268, 13.675], [7.538, 4.296, 18.85], [7.811, 3.174, 12.841], [3.416, 3.15, 16.627], [2.038, 7.736, 18.845], [5.982, 9.068, 17.149], [8.916, 4.325, 16.129], [8.742, 1.49, 13.208]]}, "run_times": ["melt and quench of 2 cells with the learned potential PET-MAD, 64 runs (170 atoms): 4,254 to 5,451 s each on 4 vCPUs (AMD EPYC).", "r²SCAN relaxation, 128 runs (170 atoms): 150 to 1,060 s each on 16 vCPUs (AMD EPYC, Intel Xeon).", "HSE06 single point, 4 runs (170 atoms): 448 to 1,343 s each on 16 vCPUs (AMD EPYC, Intel Xeon)."]}